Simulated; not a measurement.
{"film": "amorphous In–Ga–Zn oxide (In:Ga:Zn = 2:3:1)", "defect": "one added H", "method": "Plane-wave PAW DFT in VASP 6.6.1, with the potentials In_d, Ga_d_GW, Zn, O and H, at 450 eV, in a periodic amorphous cell of about 72 metal atoms, made self-consistent at the one k-point (¼, ¼, ¼). Each run begins with a rough one in PBEsol, which in a charged cell gives a BRMIX warning, as it starts from neutral atoms. Every run is a single point at a structure that r²SCAN relaxed in our DFT code, in a cell that a learned potential had quenched. A defect's structure is a minimum from a search about one site. It needn't be the lowest there, nor its charge the stable one. The cell has one defect for about 100 O, and a uniform background cancels any charge. Its O are matched to the perfect film's by the least movement, which also names any vacant site, and a distance from the defect is from the nearest of that site and its H. r²SCAN and LAK are meta-GGAs, and HSE06 is a screened hybrid. A quadrupole coupling, as NMR sees it, is C_Q = eQV_zz/h, where V_zz is the largest principal value in size of the electric field gradient at the nucleus, with the atoms at rest and no spin. η is that tensor's asymmetry, from 0 to 1, and near 1 the sign of C_Q means little. Q is 2.85783 for ²H, −25.58 for ¹⁷O, 772 for ¹¹⁵In, 107 for ⁷¹Ga and 122 for ⁶⁷Zn, in mb (Pyykkö, Mol. Phys. 116, 1328, 2018), the last good to 8%. The cores are frozen, so their polarisation is left out. The atoms described are any H, any hydroxyl's O, the nearest metal to any H on metal and, where electrons are trapped, the nearby metal or pair of metals whose spheres gain most s electrons in r²SCAN. Beside an H, those must also match the metals that hold the electrons in our DFT code. If that leaves no O or no metal, the most changed one is added, which is that within 4 Å whose 1s level the defect moves most, up or down. In, Ga and Zn count as bonded to O within 2.65, 2.35 and 2.5 Å, and to H within 2.45, 2.2 and 2.25, and H to O within 1.3.", "film's_making": "The film is modelled by 8 cubic, periodic and stoichiometric cells of 174 atoms, with no surface and no hydrogen of their own. A learned potential cooled each from a melt, at 10 K/ps from 1,900 to 700 K, at no pressure. r²SCAN relaxed the cells to zero pressure, though a cube keeps a shear stress of about 1 GPa, and aged them: it put a vacancy (neutral, and +2) or a proton at each O, or a hydride beside each metal atom, relaxed, undid that and relaxed again, and kept any form that was over 0.04 eV lower with no O–O or metal–metal bond. A wider search can still find lower ones. A sputtered or ALD film isn't made so, and its structure may differ.", "known_errors": "Against PySCF's r²SCAN with all electrons in 11 small molecules, the gradients at In, Ga and Zn were on average 10 to 12% too small with the usual potentials, and 2 to 4% with semicore ones, which free the next s and p shells. With either they were about 4% too small at O, and 3% too large at H. In four cells of amorphous InGaZnO₄, semicore potentials raised In's by 10%, Ga's by 9% and Zn's by 4%. No value here is corrected for that. In five defects' cells with the usual potentials, a cutoff of 600 eV or four k-points moved an element's in r²SCAN by under 1% on average. No larger cell was tried, and no second code has repeated a film.", "lab_check": "Against seven measured couplings of Zn, Ga and O in crystalline oxides and hydroxides, r²SCAN's median miss was 20%, which misses our bar of 15%, LAK's 20% and HSE06's 18%. r²SCAN's were 20 to 26% too small at three Ga, 43% at the one Zn, and up to 17% too large at three O. With semicore potentials, which we tried afterwards, its median miss was 18%. We found none at In or H, or in a film.", "series": "Quadrupole couplings: added H atoms in amorphous In–Ga–Zn oxide (In:Ga:Zn = 2:3:1)", "cell": {"name": "cell 6, site 116", "atoms_with_no_defect": "In24 Ga36 Zn12 O102", "side_Å": 13.13, "film's_density_g/cm³": 5.81}, "charge": "−1", "hydrogen_is": "a hydroxyl", "atoms_within_4_Å_of_the_defect_or_described_below,_by_their_numbers_in_this_cell,_xyz_in_Å": "H 174: 0.00 0.00 0.00; O 135: -0.45 0.84 -0.17; O 116: 1.58 -0.62 1.30; Zn 69: -2.00 0.08 -1.29; O 157: -1.54 -1.71 -0.80; Zn 63: 1.17 1.38 1.73; In 12: 0.49 1.79 -1.87; O 77: -1.16 -1.44 2.12; Ga 43: 0.57 -2.01 1.96; O 90: 1.85 2.24 0.08; O 99: -1.27 0.98 -2.78; O 87: -0.54 1.35 2.88; Ga 41: -1.87 -2.57 0.76; Ga 48: -1.93 0.09 2.74; Ga 52: 3.06 -1.33 0.49; O 167: -0.07 -3.42 0.97; O 92: -3.36 0.85 1.82; Ga 37: 2.28 1.06 -3.89", "about_this_form": ["Its H is bonded as at charge +1, and metals nearby trap the two further electrons. Except in Ga-rich films with no In, such forms nearly always lie over their site's form at +1 in HSE06, even with the Fermi level at the conduction edge.", "The film doesn't go back once this defect is undone, so its changes include a lasting rearrangement."], "nuclei": [{"nucleus": "²H of atom 174", "is": "a hydroxyl's H", "neighbours_(and_how_many_O_each_metal_has)": "nearest O at 0.968 and 2.14 Å; its O has Zn at 2.05 Å (4 O), In at 2.16 Å (4 O)", "C_Q_MHz": {"r²SCAN": 0.294, "LAK": 0.294, "HSE06": 0.296}, "η": {"r²SCAN": 0.02, "LAK": 0.01, "HSE06": 0.02}}, {"nucleus": "¹⁷O of atom 135", "is": "a hydroxyl's O", "neighbours_(and_how_many_O_each_metal_has)": "Zn at 2.05 Å (4 O), In at 2.16 Å (4 O); H at 0.968 Å", "from_the_defect_Å": 0.97, "in_the_perfect_film": "Ga at 1.79 Å (4 O), In at 2.01 Å (5 O)", "moved_from_there_Å": 3.31, "in_the_perfect_film_in_r²SCAN": {"C_Q_MHz": -6.37, "η": 0.68}, "C_Q_MHz": {"r²SCAN": -6.1, "LAK": -6.45, "HSE06": -6.14}, "η": {"r²SCAN": 0.38, "LAK": 0.36, "HSE06": 0.39}}, {"nucleus": "⁷¹Ga of atom 37", "is": "a metal with a share of the trapped electrons", "neighbours": "O at 1.94, 1.97 and 2.03 Å; nearest metal In at 2.80 Å", "from_the_defect_Å": 4.64, "in_the_perfect_film": "O at 1.79, 1.92, 1.96 and 1.99 Å; nearest metal Ga at 3.35 Å", "moved_from_there_Å": 0.97, "s_electrons_gained_in_r²SCAN": 0.13, "in_the_perfect_film_in_r²SCAN": {"C_Q_MHz": -19.4, "η": 0.97}, "C_Q_MHz": {"r²SCAN": -18.4, "LAK": -19.5, "HSE06": -19.2}, "η": {"r²SCAN": 0.79, "LAK": 0.75, "HSE06": 0.78}}, {"nucleus": "¹¹⁵In of atom 12", "is": "a metal with a share of the trapped electrons", "neighbours": "O at 2.12, 2.14, 2.16 and 2.42 Å; nearest metal Ga at 2.80 Å", "from_the_defect_Å": 2.63, "in_the_perfect_film": "O at 2.01, 2.08, 2.18, 2.27 and 2.43 Å; nearest metal Ga at 3.26 Å", "moved_from_there_Å": 0.44, "s_electrons_gained_in_r²SCAN": 0.05, "in_the_perfect_film_in_r²SCAN": {"C_Q_MHz": -412, "η": 0.9}, "C_Q_MHz": {"r²SCAN": -152, "LAK": -163, "HSE06": -167}, "η": {"r²SCAN": 0.28, "LAK": 0.23, "HSE06": 0.25}}], "other_atoms_within_4_Å": {"columns": "the atom (and its neighbours), its distance from the defect in Å, C_Q in MHz in the perfect film in r²SCAN, the same here in r²SCAN, LAK and HSE06, and η here in r²SCAN", "rows": ["O 116 (Ga2Zn) 2.14 5.54 4.98 4.62 5.21 0.22", "Zn 69 (4 O, was 3 O) 2.38 57.4 28.6 29.0 29.0 0.59", "O 157 (GaZn2) 2.44 4.67 4.23 3.85 4.39 0.28", "Zn 63 (4 O) 2.50 -19.1 -17.0 -17.4 -17.6 0.43", "O 77 (Ga3) 2.81 5.10 5.16 4.76 5.36 0.38", "Ga 43 (4 O) 2.87 18.8 19.4 19.4 20.1 0.21", "O 90 (InGaZn2) 2.91 1.69 1.31 1.27 -1.41 0.98", "O 99 (InGaZn) 3.21 5.95 4.41 3.94 4.64 0.62", "O 87 (GaZn3) 3.22 2.67 3.02 2.81 3.10 0.55", "Ga 41 (5 O) 3.27 -10.7 -9.6 -9.8 -9.9 0.85", "Ga 48 (4 O) 3.35 8.8 8.5 8.5 8.6 0.70", "Ga 52 (4 O) 3.37 26.3 22.8 22.9 24.0 0.45", "O 167 (InGa2) 3.55 4.58 4.42 4.04 4.64 0.69", "O 92 (InGa2) 3.91 5.84 5.97 5.55 6.18 0.24"]}, "run_times": ["r²SCAN ground state, with core levels and field gradients, in VASP, 2 runs (174 to 175 atoms): 623 to 715 s each on 16 vCPUs (AMD EPYC, Intel Xeon).", "LAK ground state, with core levels and field gradients, in VASP (175 atoms): 1,420 s on 16 vCPUs (AMD EPYC).", "HSE06 ground state, with core levels and field gradients, in VASP (175 atoms): 4,138 s on 16 vCPUs (AMD EPYC)."]}